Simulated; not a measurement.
{"formula": "NiGa2S4", "space_group": "C2", "property": "effective masses", "method": {"name": "r²SCAN without spin–orbit coupling or phonons, as the bare bands' conductivity masses, averaged over each edge's carriers at 300 K", "program": "The DFT code and BoltzTraP2 26.3.1", "known_error": "We have no test on magnets, whose masses depend strongly on the functional."}, "notes": ["A carrier's mass is the harmonic mean over directions.", "The distance to the next band is the least at one k-point, among the states within 0.1 eV of the edge.", "The masses are averaged over magnetic domains.", "The moments are held in their order, which a real crystal may have lost at 300 K. Another order, even of nearly the same energy, can halve or double a heavy mass.", "The remaining notes are on the crystal's structure and ground state.", "r²SCAN can choose the wrong magnetic order, or give one to a crystal that really has none."], "caution": "Some of these results are doubtful; see the notes after them.", "values": {"electron_mass_mₑ": 2.8, "electron_masses_by_direction_mₑ": {"at 2° from the normal to the bc plane": 1.9, "at 2° from c": 2.6, "along b": 6.8}, "electron_density_of_states_mass_mₑ": 3.2, "effective_density_of_conduction_states_at_300_K_per_cm3": 1.5e+20, "distance_to_the_next_conduction_band_of_its_spin_eV": 0.11, "hole_mass_mₑ": 0.73, "hole_masses_by_direction_mₑ": {"at 24° from the normal to the ab plane": 0.33, "along b": 1.2, "at 5° from [10−1]": 3.7}, "hole_density_of_states_mass_mₑ": 1.1, "effective_density_of_valence_states_at_300_K_per_cm3": 2.7e+19, "distance_to_the_next_valence_band_of_its_spin_eV": 0.36}, "structure": {"cell": {"a": 11.818, "b": 5.039, "c": 5.245, "beta": 113.43}, "sites": [["Ni", "2a", 0, 0, 0], ["Ga", "4c", 0.249, 0.4702, 0.2469], ["S", "4c", 0.1201, 0.7153, 0.8764], ["S", "4c", 0.1235, 0.2181, 0.3874]], "relaxed_in": "r²SCAN", "starting_structure": "a calculated one from the Alexandria database"}, "ground_state": {"method": "r²SCAN", "program": "dft", "energy_above_hull_meV_per_atom": 53, "magnetic_order": "antiferromagnetic"}, "notes_on_the_results": {"notes": ["The gap of these bands, 0.67 eV, is well under HSE06's, 2.21, but HSE06 can overstate the gaps of such compounds, so either may be the nearer.", "The magnetic cell is twice as large as the crystal's primitive cell. That folds the bands, so the next band can be the same one, brought from another wavevector.", "The remaining notes are on the crystal's structure and ground state.", "The crystal's relaxation began in space group I-42m with 7 atoms in the primitive cell, and didn't keep that symmetry.", "The crystal lies 53 meV per atom above another structure of this formula, one from the Materials Project in space group P-3m1.", "Without a U, the gap in r²SCAN of a compound with moments on an open d shell can be several times too narrow."]}, "run_times": {"this_property": ["r²SCAN single point with band energies (14 atoms, 140 k-points, bands at 99 k-points, spin-polarised): 2.1 min on 4 vCPUs (Intel Xeon).", "r²SCAN single point with band energies, 4 runs (14 atoms, 140 k-points, spin-polarised): from 48 s to 98 s (both of those: bands at 320 k-points) on 16 vCPUs (Intel Xeon), summing to 4.6 min.", "BoltzTraP2, band interpolation and Boltzmann transport (14 atoms, 8 bands, 625 irreducible k-points): 11 s on 4 vCPUs (AMD EPYC).", "Together these used 83 vCPU-minutes."]}}